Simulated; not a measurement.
{"formula": "FeIr5", "space_group": "P-62m", "property": "electric field gradients and quadrupole couplings", "method": {"name": "r²SCAN", "program": "dft", "known_error": "These runs use the DFT code's usual PAW data, as the ground state did."}, "notes": ["The gradients are for atoms at rest. Vzz is the tensor's principal value of largest size. A coupling is the size of eQVzz/h, for the isotope's tabulated quadrupole moment Q (Stone, IAEA, INDC(NDS)-0833, 2021). A site's number counts its element's sites in the structure's order.", "Spin–orbit coupling is left out, which can move the gradients at and beside Ir. In our tests it moved some heavy elements' by next to nothing, and Bi's in Bi₂Se₃ by over half.", "The gradients are those of the magnetic state, whose order, uneven filling of the orbitals or slight distortion can give a site a gradient or an asymmetry that the structure's symmetry forbids. Where it makes a site's atoms differ, the largest is given. An NQR line leaves out the hyperfine field of that order, which would split it.", "The remaining notes are on the crystal's structure and ground state.", "r²SCAN puts the magnetic metals Cr, Fe and Co too low in energy beside many of their compounds, so one that has been made can seem unstable, most of all where that element is among its competing phases.", "r²SCAN can give a metal moments that are too large, or that the real one lacks, and can choose the wrong order."], "caution": "Some of these results are doubtful; see the notes after them.", "values": {"sites": {"Fe": {"Vzz_1e21_V_per_m2": 0.27, "asymmetry": 0.0}, "Ir1": {"Vzz_1e21_V_per_m2": 0.91, "asymmetry": 0.0, "Vzz_axis": "along c", "isotope": "191Ir", "quadrupole_coupling_size_MHz": 17.9, "highest_NQR_line_MHz": 8.96}, "Ir2": {"Vzz_1e21_V_per_m2": 3.39, "asymmetry": 0.09, "Vzz_axis": "at right angles to c (towards a neighbouring Ir)", "isotope": "191Ir", "quadrupole_coupling_size_MHz": 66.9, "highest_NQR_line_MHz": 33.5}}}, "structure": {"cell": {"a": 4.71, "c": 4.357}, "sites": [["Fe", "1a", 0, 0, 0], ["Ir", "2c", "1/3", "2/3", 0], ["Ir", "3g", 0.3333, 0, 0.5]], "relaxed_in": "r²SCAN", "starting_structure": "a calculated one from the Alexandria database"}, "ground_state": {"method": "r²SCAN", "program": "dft", "energy_above_hull_meV_per_atom": 69, "magnetic_order": "antiferromagnetic"}, "notes_on_the_results": {"notes": ["By Löwdin's projections in the DFT code, Ir1's d orbitals hold 7.91 electrons, and dxy + dx²−y² − (dxz + dyz)/2 − dz² is +0.15, with z along the axis of Vzz; Ir2's d orbitals hold 7.90 electrons, and dxy + dx²−y² − (dxz + dyz)/2 − dz² is +0.07, with z along the axis of Vzz. These counts move charge from anions to cations, so they compare only between sites with like neighbours, and to about 0.03 electron. A positive imbalance makes Vzz more positive, but uneven p orbitals, which aren't counted, often outweigh it.", "The gradient at Ir1 and Ir2 is less sure than the known error says.", "At Fe, a coarser mesh of k-points may change the gradient by up to a quarter, or by 0.04 × 10²¹ V/m² where it is small.", "The remaining notes are on the crystal's structure and ground state.", "Another structure of this formula, one from Alexandria in space group Cmmm, lies 47 meV per atom below the crystal."]}, "run_times": {"this_property": ["r²SCAN single point with electric field gradients (12 atoms, 1,568 k-points, spin-polarised): 5.1 min on 4 vCPUs (Intel Xeon).", "r²SCAN single point with electric field gradients on a coarser k-mesh as a check (12 atoms, 726 k-points, spin-polarised): 3.0 min on 4 vCPUs (Intel Xeon).", "r²SCAN single point (12 atoms, 726 k-points, spin-polarised): 27 s on 16 vCPUs (AMD EPYC).", "Together these used 39 vCPU-minutes."]}}